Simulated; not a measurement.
{"material": "amorphous Ca₀.₇Si₀.₃O₁.₃ on Ga₂AsP", "family": "amorphous insulators on silicon, germanium and other cubic channels", "design": {"channel": "Ga2AsP", "host": "Ca", "guest": "Si", "share": 0.3, "nitrogen": 0}, "what": "one cell of amorphous Ca₀.₇Si₀.₃O₁.₃", "formula": "Ca35O65Si15", "method": "Quenched from the melt with the learned potential PET-MAD, which also gave the vibrations, and relaxed with its cell in r²SCAN (our DFT code). The gap with vibrations is from one snapshot, so its difference from the gap at rest is noisy. A gap is at Γ. It passes over one filled level for every 20 anions, and up to as many empty ones that are spread over fewer than ten atoms. Our DFT code is version 0.2.0, and VASP is version 6.6.1, in our patched build r10. PET-MAD gives forces in two ways, as the gradient of its energy and by a quicker direct prediction, which needn't agree with it. This cell was quenched with the gradient, and the glasses in the method's own check against measurements with the direct forces. The optical permittivity is from r²SCAN in VASP.", "check_against_measurements": {"summary": "This method failed its check, against internal photoemission from one group on 12 channels and photoemission from seven groups on silicon. Between channels, a change in the insulator's conduction edge over the channel's valence edge was 0.68 eV off (root mean square), where 0.5 was allowed and predicting no change gives 0.70. A change of insulator was 0.69 eV off for electrons, against 0.64, and 0.87 for holes, against 0.92. Without silica, both were about twice as far off as predicting no change. Against internal photoemission, the conduction edges of insulators other than silica lay 0.5 eV too low on silicon, on average, and 0.5 eV too high on germanium. Barriers for holes were 0.7 eV too high on average, and Al₂O₃'s and HfO₂'s on silicon 0.9 to 2.3 eV too high. Nine of the alloy channels weren't compared, SiGe among them. The channel's gap, which the barrier for electrons subtracts, is unchecked, as are the density, the permittivity and the bonds.", "properties": {}}, "caveats": ["By our own rule, a cell is partly crystallised if its cations' strongest Bragg peak is over half a perfect crystal's. Glassy ones have 0.15 to 0.4 of it, and some lie between.", "The hybrid's gaps of these glasses can miss those of real films by about 2 eV either way. Silica's is 9.9 eV against a measured 8.9 (Afanas'ev and Stesmans, 2000)."], "quench_ps": 13.8, "partly_crystallised": false, "density_g_cm3": 2.852, "optical_permittivity_zz": 2.818, "gap_ev": {"r2scan": 4.155, "hse06": 5.167, "dielectric_dependent_pbe0": 6.853, "dielectric_dependent_pbe0_with_vibrations": 6.534}, "cations": {"Ca": {"anions_around": 5.629, "median_bond_angstrom": 2.376}, "Si": {"anions_around": 4.0, "median_bond_angstrom": 1.634}}, "largest_force_left_ev_angstrom": 0.062, "structure_from_learned_potential": {"lattice_angstrom": [[11.86, 0.0, 0.0], [0.0, 11.86, 0.0], [0.0, 0.0, 11.86]], "sites_fractional": [["Si", 0.3944, 0.2943, 0.5957], ["Ca", 0.0839, 0.8624, 0.26], ["Ca", 0.8537, 0.9916, 0.461], ["Ca", 0.0264, 0.6031, 0.3165], ["Ca", 0.986, 0.3735, 0.1101], ["O", 0.1879, 0.3473, 0.108], ["O", 0.9359, 0.7672, 0.3545], ["O", 0.4125, 0.6741, 0.351], ["Ca", 0.2645, 0.6457, 0.0026], ["Si", 0.0233, 0.6716, 0.0339], ["O", 0.2742, 0.5759, 0.8356], ["O", 0.1833, 0.7092, 0.341], ["Ca", 0.8175, 0.705, 0.4958], ["O", 0.8173, 0.9214, 0.8012], ["O", 0.4366, 0.7007, 0.0697], ["O", 0.7073, 0.8428, 0.4221], ["O", 0.9371, 0.1779, 0.0985], ["O", 0.9563, 0.0928, 0.807], ["O", 0.6618, 0.1025, 0.1109], ["Ca", 0.0733, 0.9004, 0.9677], ["O", 0.8123, 0.0863, 0.6425], ["Ca", 0.8511, 0.7241, 0.7934], ["Ca", 0.4271, 0.2688, 0.3502], ["Ca", 0.2927, 0.0886, 0.1651], ["Si", 0.8019, 0.5925, 0.0869], ["Si", 0.9706, 0.0511, 0.1431], ["Si", 0.9676, 0.5387, 0.6238], ["O", 0.916, 0.663, 0.1266], ["O", 0.9807, 0.3363, 0.8826], ["Ca", 0.4498, 0.8564, 0.9462], ["O", 0.1137, 0.7528, 0.0978], ["Ca", 0.9022, 0.2627, 0.6942], ["Ca", 0.8163, 0.4251, 0.8883], ["O", 0.5639, 0.011, 0.583], ["O", 0.6977, 0.6431, 0.1603], ["O", 0.512, 0.2932, 0.5233], ["O", 0.7953, 0.3362, 0.5411], ["Ca", 0.5651, 0.7188, 0.4856], ["O", 0.338, 0.0593, 0.4338], ["Si", 0.2652, 0.9327, 0.8137], ["O", 0.4814, 0.7269, 0.6617], ["Ca", 0.1527, 0.1656, 0.4507], ["O", 0.6298, 0.1126, 0.8371], ["Ca", 0.4125, 0.4507, 0.8234], ["Ca", 0.7068, 0.4745, 0.2989], ["O", 0.372, 0.4195, 0.6469], ["O", 0.3987, 0.9713, 0.804], ["O", 0.2632, 0.6411, 0.5316], ["O", 0.5734, 0.5648, 0.7959], ["Ca", 0.7904, 0.1834, 0.2548], ["Ca", 0.5614, 0.2781, 0.0836], ["O", 0.491, 0.1132, 0.2497], ["O", 0.1049, 0.027, 0.1219], ["O", 0.0834, 0.4786, 0.6584], ["O", 0.2644, 0.8225, 0.8974], ["O", 0.372, 0.4571, 0.0355], ["Ca", 0.3923, 0.1561, 0.8693], ["Si", 0.8917, 0.0053, 0.7208], ["O", 0.226, 0.891, 0.6891], ["O", 0.9066, 0.9581, 0.0632], ["O", 0.1392, 0.9606, 0.4262], ["O", 0.5969, 0.914, 0.2185], ["O", 0.9921, 0.7325, 0.9171], ["O", 0.9411, 0.4976, 0.4869], ["O", 0.3271, 0.8393, 0.462], ["Si", 0.2725, 0.9491, 0.3939], ["Si", 0.1974, 0.356, 0.2503], ["O", 0.2123, 0.224, 0.2836], ["Ca", 0.7915, 0.0805, 0.961], ["Ca", 0.4331, 0.8143, 0.2129], ["Ca", 0.0916, 0.8244, 0.561], ["O", 0.9271, 0.0298, 0.2724], ["O", 0.2506, 0.3163, 0.899], ["O", 0.9607, 0.9324, 0.6271], ["Si", 0.2955, 0.7068, 0.4176], ["O", 0.3879, 0.1926, 0.6863], ["O", 0.9718, 0.6761, 0.619], ["Ca", 0.4325, 0.5264, 0.2113], ["Ca", 0.0792, 0.1831, 0.9208], ["Ca", 0.59, 0.6336, 0.9822], ["Si", 0.5546, 0.0319, 0.1585], ["O", 0.2905, 0.2807, 0.5043], ["O", 0.8644, 0.5046, 0.7081], ["O", 0.7239, 0.1112, 0.4051], ["Si", 0.6424, 0.2485, 0.8511], ["O", 0.5208, 0.3018, 0.8857], ["O", 0.1979, 0.0349, 0.8746], ["O", 0.7789, 0.6094, 0.9528], ["O", 0.2838, 0.9216, 0.2608], ["O", 0.8187, 0.4604, 0.1111], ["O", 0.7049, 0.3119, 0.7464], ["O", 0.0732, 0.546, 0.0183], ["Ca", 0.6359, 0.9514, 0.7382], ["Ca", 0.2221, 0.4545, 0.5306], ["Ca", 0.3011, 0.7015, 0.7083], ["Ca", 0.6634, 0.1849, 0.5718], ["O", 0.555, 0.3872, 0.2356], ["O", 0.0015, 0.2749, 0.5018], ["O", 0.3715, 0.2303, 0.061], ["O", 0.0831, 0.4225, 0.2799], ["O", 0.8586, 0.3524, 0.328], ["O", 0.7234, 0.2719, 0.9606], ["O", 0.6994, 0.7038, 0.6658], ["Ca", 0.7791, 0.8238, 0.2434], ["Ca", 0.1218, 0.4615, 0.844], ["O", 0.3058, 0.4234, 0.2971], ["O", 0.594, 0.7784, 0.851], ["Ca", 0.683, 0.4696, 0.6203], ["Si", 0.2997, 0.3409, 0.0249], ["Ca", 0.5829, 0.9963, 0.401], ["Ca", 0.3871, 0.0156, 0.6139], ["Si", 0.9014, 0.3578, 0.4577], ["Si", 0.5855, 0.6915, 0.742], ["O", 0.6793, 0.5752, 0.4558], ["O", 0.4555, 0.9926, 0.0702]]}, "structure_after_r2scan": {"lattice_angstrom": [[11.296, -0.232, 0.242], [-0.232, 11.888, -0.234], [0.242, -0.234, 12.431]], "sites_fractional": [["Si", 0.3936, 0.3173, 0.5964], ["Ca", 0.0708, 0.8522, 0.2493], ["Ca", 0.8413, 0.9868, 0.4507], ["Ca", 0.0199, 0.5934, 0.3268], ["Ca", 0.9918, 0.3611, 0.1847], ["O", 0.2133, 0.3737, 0.1292], ["O", 0.9271, 0.7525, 0.3515], ["O", 0.4218, 0.6832, 0.3447], ["Ca", 0.2476, 0.661, 0.9993], ["Si", 0.9719, 0.6842, 0.0069], ["O", 0.2937, 0.5665, 0.8523], ["O", 0.1905, 0.6951, 0.303], ["Ca", 0.818, 0.7241, 0.5067], ["O", 0.8056, 0.9534, 0.7919], ["O", 0.4288, 0.7042, 0.0611], ["O", 0.6927, 0.8453, 0.4301], ["O", 0.9422, 0.1825, 0.1822], ["O", 0.994, 0.0897, 0.7396], ["O", 0.6611, 0.1092, 0.1087], ["Ca", 0.0842, 0.9079, 0.9758], ["O", 0.8126, 0.0859, 0.6196], ["Ca", 0.8623, 0.7687, 0.7604], ["Ca", 0.4547, 0.2699, 0.3561], ["Ca", 0.3002, 0.087, 0.1676], ["Si", 0.7743, 0.5745, 0.1263], ["Si", 0.9712, 0.0555, 0.1403], ["Si", 0.9793, 0.5513, 0.632], ["O", 0.8435, 0.6889, 0.0789], ["O", 0.989, 0.3209, 0.8383], ["Ca", 0.4535, 0.8541, 0.9472], ["O", 0.0759, 0.7428, 0.0816], ["Ca", 0.914, 0.2576, 0.6812], ["Ca", 0.8394, 0.4306, 0.8832], ["O", 0.544, 0.0256, 0.5822], ["O", 0.6723, 0.6197, 0.2131], ["O", 0.5246, 0.3206, 0.5354], ["O", 0.8029, 0.3353, 0.5418], ["Ca", 0.5532, 0.7103, 0.4924], ["O", 0.3309, 0.0484, 0.4458], ["Si", 0.2725, 0.9271, 0.8119], ["O", 0.4701, 0.7146, 0.6666], ["Ca", 0.1583, 0.1634, 0.4362], ["O", 0.6132, 0.1133, 0.8316], ["Ca", 0.4108, 0.4228, 0.809], ["Ca", 0.7256, 0.4749, 0.3377], ["O", 0.3538, 0.443, 0.638], ["O", 0.4135, 0.9667, 0.7991], ["O", 0.246, 0.6233, 0.4973], ["O", 0.5783, 0.5548, 0.7731], ["Ca", 0.7517, 0.2012, 0.2636], ["Ca", 0.5882, 0.3055, 0.0713], ["O", 0.4908, 0.1051, 0.2602], ["O", 0.1099, 0.0174, 0.1389], ["O", 0.1052, 0.5104, 0.6701], ["O", 0.2585, 0.8268, 0.8991], ["O", 0.4221, 0.4485, 0.0473], ["Ca", 0.4025, 0.1548, 0.8758], ["Si", 0.8883, 0.0084, 0.6945], ["O", 0.2237, 0.8962, 0.694], ["O", 0.9479, 0.0481, 0.0088], ["O", 0.1161, 0.9627, 0.4201], ["O", 0.6019, 0.9172, 0.2195], ["O", 0.9614, 0.7672, 0.9083], ["O", 0.9662, 0.4967, 0.502], ["O", 0.2915, 0.8286, 0.4545], ["Si", 0.2578, 0.9437, 0.3934], ["Si", 0.2353, 0.3638, 0.2616], ["O", 0.2392, 0.2305, 0.2838], ["Ca", 0.7655, 0.0683, 0.9508], ["Ca", 0.4293, 0.8123, 0.2054], ["Ca", 0.1019, 0.8331, 0.5658], ["O", 0.8989, 0.9627, 0.2152], ["O", 0.26, 0.3262, 0.9208], ["O", 0.9242, 0.9017, 0.6129], ["Si", 0.2863, 0.6969, 0.3956], ["O", 0.3882, 0.2343, 0.6996], ["O", 0.9803, 0.6858, 0.6175], ["Ca", 0.4796, 0.5352, 0.2153], ["Ca", 0.0705, 0.1684, 0.8879], ["Ca", 0.5512, 0.5933, 0.9605], ["Si", 0.557, 0.0309, 0.1644], ["O", 0.2977, 0.2753, 0.5077], ["O", 0.8687, 0.5134, 0.7104], ["O", 0.7146, 0.1099, 0.4058], ["Si", 0.6522, 0.2468, 0.8439], ["O", 0.5349, 0.3112, 0.8881], ["O", 0.2124, 0.0369, 0.8739], ["O", 0.7112, 0.5035, 0.0282], ["O", 0.2819, 0.923, 0.2663], ["O", 0.8712, 0.5096, 0.1922], ["O", 0.7144, 0.3035, 0.7393], ["O", 0.0014, 0.5563, 0.9663], ["Ca", 0.6117, 0.9492, 0.7212], ["Ca", 0.1914, 0.4375, 0.5087], ["Ca", 0.2914, 0.6276, 0.6838], ["Ca", 0.6609, 0.1873, 0.5714], ["O", 0.6076, 0.3536, 0.2495], ["O", 0.026, 0.2861, 0.507], ["O", 0.3828, 0.2281, 0.0616], ["O", 0.1211, 0.4235, 0.317], ["O", 0.8824, 0.3543, 0.3443], ["O", 0.7452, 0.2602, 0.942], ["O", 0.6969, 0.7314, 0.6673], ["Ca", 0.766, 0.81, 0.2529], ["Ca", 0.1253, 0.4558, 0.8455], ["O", 0.3552, 0.4238, 0.3029], ["O", 0.5876, 0.7594, 0.8544], ["Ca", 0.6828, 0.4629, 0.6261], ["Si", 0.3219, 0.3452, 0.0366], ["Ca", 0.561, 0.9906, 0.405], ["Ca", 0.3633, 0.0499, 0.624], ["Si", 0.9191, 0.3604, 0.468], ["Si", 0.5809, 0.6878, 0.7393], ["O", 0.6839, 0.5779, 0.482], ["O", 0.456, 0.9826, 0.0809]]}, "run_times": ["r²SCAN and HSE06 on the channel's crystal in our DFT code (8 atoms): 49 s on 16 vCPUs (AMD EPYC).", "melt and quench of the insulator on the channel with PET-MAD, 10 runs (238 atoms): 510 to 1,295 s each on 16 vCPUs (AMD EPYC, Intel Xeon).", "r²SCAN relaxation of the stack in our DFT code, 10 runs (238 atoms): 265 to 829 s each on 16 vCPUs (AMD EPYC, Intel Xeon).", "melt, quench and vibrations of the glass with PET-MAD, on its energy's gradient, 6 runs (115 atoms): 4,352 to 6,070 s each on 4 vCPUs (AMD EPYC).", "r²SCAN relaxation of the glass in our DFT code, 6 runs (115 atoms): 104 to 885 s each on 16 vCPUs (AMD EPYC, Intel Xeon).", "levels of the glass in our DFT code, once with HSE06 and twice with dielectric-dependent PBE0, 6 runs (115 atoms): 193 to 770 s each on 16 vCPUs (AMD EPYC, Intel Xeon)."]}